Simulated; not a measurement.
{"formula": "Ag2MgSnS4", "space_group": "P-42m", "property": "vacancy", "of": {"defect": "Mg vacancy", "charge": 0}, "method": {"name": "r²SCAN supercell, relaxed in a fixed cell", "program": "dft", "known_error": "In 25 pure metals the vacancy's energy was 0.3 eV from the measured one on average and up to 1.1 eV off, and five vacancies other than O's in compounds with a gap were 0.2 to 1.1 eV too low; no alloy or metallic compound was checked, and of magnetic compounds only two oxides, whose O vacancies were 0.3 and 0.9 eV too high."}, "notes": ["It is in a supercell of 64 atoms that repeats every 12.0 Å.", "In the compound the chemical potential of Mg is at most its element's, and wherever it is lower, the vacancy costs less by as much.", "This functional tends to spread holes that may really be localised, with a distortion and a deep level, and no starting structure was made to localise a single one.", "Only the neutral defect was calculated, though in a crystal with a gap a charged one may cost less.", "The values leave out spin–orbit coupling.", "The remaining notes are on the crystal's structure and ground state.", "r²SCAN puts Cu's and Ag's filled d levels too high, so such a compound's gap is typically 0.6 to 1.1 eV too narrow, and can close."], "caution": "The crystal's structure or ground state is in some doubt; see the notes after the results.", "values": {"formation_energy_with_its_atom_put_in_its_element_eV": 4.88, "the_same_with_no_atom_moved_eV": 5.24, "element_as": "hcp Mg (space group P6_3/mmc)", "change_of_net_moment_muB": 0.0}, "structure": {"cell": {"a": 5.65, "c": 5.98}, "sites": [["Ag", "2e", 0.5, 0, 0], ["Mg", "1b", 0.5, 0.5, 0.5], ["Sn", "1c", 0, 0, 0.5], ["S", "4n", 0.2471, 0.2471, 0.2653]], "relaxed_in": "r²SCAN", "starting_structure": "a calculated one, made by putting other elements into a structure from the Materials Project or the Crystallography Open Database and relaxing it with the learned potential PET-OMat"}, "ground_state": {"method": "r²SCAN", "program": "dft", "energy_above_hull_meV_per_atom": 22, "magnetic_order": "none"}, "notes_on_the_results": {"notes": ["Relaxing moves the nearest atoms: 4 S by 0.19 Å inwards.", "The crystal's gap in r²SCAN is 0.94 eV, and the vacancy leaves 2.0 holes in the valence band or near it.", "A learned potential (PET-OMat) gave DFT its first guess, and found no other low minimum by pushing the atoms around this vacancy. Two further starting structures for DFT had a new bond between two of the vacancy's anions. Those gave no clearly lower form. Also relaxed: the same site from a starting structure with bonded anions, 0.23 eV higher (its largest move is S's 0.97 Å and its shortest new contact is S–S at 2.08 Å); the same site from a starting structure with bonded anions, 1.62 eV higher (its largest move is S's 1.03 Å and its shortest new contact is S–S at 2.04 Å). A hybrid might put the form with bonded anions lowest, since a functional without exact exchange favours holes that are spread out. HSE with 34.5% exact exchange and spin–orbit coupling puts the Te–Te pair of CdTe's Cd vacancy 0.52 eV under the tetrahedral form (Kavanagh et al., arXiv:2103.00984).", "The remaining notes are on the crystal's structure and ground state.", "Another structure of this formula, one from Alexandria in space group I-4, lies 17 meV per atom below the crystal."]}, "run_times": {"this_property": ["The learned potential PET-OMat, relaxations of a supercell with a vacancy (63 atoms, 1 defect position): 42 s on 16 vCPUs (AMD EPYC).", "r²SCAN relaxation in a fixed cell, 5 runs (2×2×2 k-mesh): from 21 s (64 atoms, 5 steps) to 77 s (63 atoms, spin-polarised, 7 steps) on 16 vCPUs (AMD EPYC), summing to 3.4 min.", "r²SCAN single point, 9 runs (63 atoms): from 15 s to 56 s (both of those: 2×2×2 k-mesh, spin-polarised) on 16 vCPUs (AMD EPYC), summing to 5.9 min.", "r²SCAN single point, 3 runs: from 8 s (8 atoms, 64 k-points) to 46 s (63 atoms, 2×2×2 k-mesh) on 4 vCPUs (AMD EPYC), summing to 69 s.", "Together these used 2.8 vCPU-hours.", "Its runs, timed or not, include those on the perfect crystal, but not any shared ones behind its element's energy."]}}